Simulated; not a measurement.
{"formula": "MnCu4Zn5", "space_group": "P4/mmm", "property": "magnetic moments under pressure", "method": {"name": "r²SCAN, from cells of slightly less and more volume with the shape and atoms relaxed, at 0 K", "program": "dft", "known_error": "In our tests of r²SCAN on three strongly magnetic metals, the net moment's fall with pressure was within 12% of the measured one in two of them, but three times too small in YFe₂, and in 29 crystals whose d ln m/d ln V was 1 or more, another meta-GGA found no magnetic order in half, and typically differed by a factor of two in the rest."}, "notes": ["The remaining notes are on the crystal's structure and ground state.", "r²SCAN can give a metal moments that are too large, or that the real one lacks, and can choose the wrong order."], "caution": "Some of these results are doubtful; see the notes after them.", "structure": {"cell": {"a": 2.882, "c": 15.448}, "sites": [["Mn", "1a", 0, 0, 0], ["Cu", "2g", 0, 0, 0.2099], ["Cu", "2g", 0, 0, 0.4034], ["Zn", "1d", 0.5, 0.5, 0.5], ["Zn", "2h", 0.5, 0.5, 0.1132], ["Zn", "2h", 0.5, 0.5, 0.3065]], "relaxed_in": "r²SCAN", "starting_structure": "a calculated one from the Alexandria database"}, "values": {"log_moment_slope_with_log_volume": null, "hydrostatic_bulk_modulus_GPa": null}, "ground_state": {"method": "r²SCAN", "program": "dft", "energy_above_hull_meV_per_atom": 19, "magnetic_order": "antiferromagnetic"}, "notes_on_the_results": {"notes": ["Under pressure the cell's shape doesn't follow smoothly, so the numbers that follow may be far off, and don't count as results. With 2% less and more volume (steps of 0.02 in ln V), and the shape and atoms relaxed, in the same magnetic order, the pressure changes by +2.58 and −2.34 GPa, which is a bulk modulus of 123 GPa. Each 1% of volume changes a by 0.37% and c by 0.26%. The integral of the spin density's size, which is 0.43 μB per atom, changes by −1.12% when squeezed and by +1.09% when stretched, so d ln m/d ln V is 0.55."]}, "run_times": {"this_property": ["r²SCAN relaxation in a fixed cell, 7 runs (20 atoms, 338 k-points, spin-polarised): from 15 s (1 step) to 43 s (2 steps) on 16 vCPUs, summing to 3.1 min."]}}